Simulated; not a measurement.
{"formula": "CaSiAs2", "space_group": "I-42d", "property": "band gap under pressure", "method": {"name": "r²SCAN, from cells of slightly less and more volume with the shape and atoms relaxed, at 0 K", "program": "dft", "known_error": "In our tests of r²SCAN on nine mostly stiff crystals without moments, the gap's dE/d ln V was on average 1.0 eV from the measured one and its dE/dP 7 meV per GPa, though a soft crystal's error per GPa can be many times that."}, "notes": ["The remaining notes are on the crystal's structure and ground state.", "The gap in r²SCAN is typically 20 to 30% too narrow, by our tests."], "caution": "Some of these results are doubtful; see the notes after them.", "values": {"gap_slope_with_pressure_meV_per_GPa": -68.1, "gap_slope_with_log_volume_eV": 2.85, "least_direct_gap_slope_with_log_volume_eV": null, "hydrostatic_bulk_modulus_GPa": 41.9}, "structure": {"cell": {"a": 6.816, "c": 8.319}, "sites": [["Ca", "4a", 0, 0, 0], ["Si", "4b", 0, 0, 0.5], ["As", "8d", 0.322, 0.25, 0.125]], "relaxed_in": "r²SCAN", "starting_structure": "a calculated one from the Alexandria database"}, "ground_state": {"method": "r²SCAN", "program": "dft", "energy_above_hull_meV_per_atom": 73, "band_gap_eV": 1.25, "magnetic_order": "none"}, "notes_on_the_results": {"notes": ["With 2% less and more volume (steps of 0.02 in ln V), and the shape and atoms relaxed, the pressure changes by +0.87 and −0.80 GPa, which is a bulk modulus of 41.9 GPa. Each 1% of volume changes a by 0.04% and c by 0.92%.", "The r²SCAN gap changes by −60 meV when squeezed and by +54 meV when stretched, so dE/d ln V is 2.85 eV and dE/dP is −68.1 meV per GPa.", "The least direct gap changes by −102 meV when squeezed and by +71 meV when stretched. Those make no single slope. The squeezed side alone gives a dE/d ln V of 5.09 eV and the stretched side 3.54, and neither counts as a result.", "Its elastic constants didn't settle whether the structure is mechanically stable, and these results are for it with its symmetry kept."]}, "run_times": {"this_property": ["r²SCAN relaxation in a fixed cell, 5 runs (8 atoms, 192 k-points): from 11 s (1 step) to 20 s (3 steps) on 4 vCPUs (AMD EPYC), summing to 79 s.", "r²SCAN single point with band energies, 3 runs (8 atoms, 75 k-points, bands at 39 k-points): 9 to 17 s each on 4 vCPUs (AMD EPYC), summing to 37 s.", "Together these used 7.7 vCPU-minutes."]}}